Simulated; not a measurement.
{"formula": "VO2", "space_group": "Pnma", "property": "dielectric response", "method": {"name": "r²SCAN+U (U = 1 eV on V) finite displacements for the vibrations and the Born charges, by forces and Berry phases, and HSE06 perturbation theory for the electronic permittivity, at 0 K, in its magnetic order", "program": "dft", "known_error": "In our tests of this method on magnetic insulators in which HSE06 gave a value, most of them with a U, the electronic permittivity was typically 5% from the measured one (12 crystals, whose mean errors reached 10%), and the static one typically 7% (15, many measured at room temperature, whose mean errors reached 21%)."}, "notes": ["Perturbation theory here doesn't take r²SCAN with spin, so the electronic permittivity is HSE06's, on the same structure.", "The indices and the reflectance, at normal incidence, hold well below the gap and above the vibrations, and the polarisability is by Clausius and Mossotti's relation. A single permittivity is a mean over directions, and the single index and the reflectance follow from the mean electronic permittivity. The principal indices are listed lowest first, and the birefringence is their spread.", "Tensors have x along a and y in the plane of a and b, and a Born tensor is that of the atom at its site's listed position, with a row for each direction of the field. An element's sites are numbered in the structure's order.", "The listed frequencies are harmonic, at Γ and transverse, with each degenerate set given once. Stability away from Γ wasn't calculated.", "The remaining notes are on the crystal's structure and ground state.", "A real form can lie above another if it is made at high pressure or temperature. DFT can also misrank two forms, as r²SCAN puts rutile above anatase, and hcp Co above bcc.", "r²SCAN+U can choose the wrong magnetic order, or give one to a crystal that really has none.", "A U can give moments to a compound with one d electron that really has none, as it does the metal SrVO₃, and VO₂, whose ions really pair."], "caution": "Some of these results are doubtful; see the notes after them.", "values": {"static_permittivity": 42.9, "electronic_permittivity": 5.82, "ionic_permittivity": 37.0, "refractive_index": 2.41, "principal_refractive_indices": [2.107, 2.458, 2.641], "birefringence": 0.534, "reflectance_below_the_gap": 0.171, "electronic_polarisability_Å3_per_formula_unit": 4.74, "static_permittivity_tensor": [[59.2, 0, 0], [0, 58.6, 0], [0, 0, 10.8]], "electronic_permittivity_tensor": [[6.98, 0, 0], [0, 6.04, 0], [0, 0, 4.44]], "born_charges_e": [{"site": "V", "mean": 5.36, "tensor": [[6.94, 0, -0.89], [0, 5.58, 0], [-0.79, 0, 3.57]]}, {"site": "O1", "mean": -2.96, "tensor": [[-3.07, 0, 1.9], [0, -3.28, 0], [1.52, 0, -2.54]]}, {"site": "O2", "mean": -2.4, "tensor": [[-3.87, 0, -0.29], [0, -2.3, 0], [-0.2, 0, -1.03]]}], "infrared_active_frequencies_cm-1": [196, 204, 226, 252, 323, 450, 475, 489, 565, 570, 771, 818], "permittivity_that_each_adds": [11.4, 17.0, 0.27, 0.45, 3.57, 1.78, 0.52, 0.64, 0.61, 0.75, 0.03, 0.01], "other_optical_frequencies_cm-1": [58, 114, 155, 183, 229, 311, 313, 332, 385, 408, 414, 418, 436, 461, 469, 474, 489, 598, 686, 700, 779], "highest_polar_longitudinal_frequency_cm-1": 877}, "measured": ["Measured on VO2 (P21/c): electronic permittivity 12 (295 K, infrared micro-transmission).", "Measured on VO2 (P21/c): electronic permittivity 9.7.", "Measured on VO2 (low-temperature phase, P21/c): highest zone-centre phonon 710 cm⁻¹ (infrared-active, E perpendicular to a_m, infrared spectroscopy).", "Measured on VO2 (P21/c): refractive index 2.51 (at 630 nm).", "Measured on VO2 (P21/c): refractive index 2.59.", "Measured on VO2 (monoclinic, P21/c): static permittivity 30 (low-temperature insulating phase, approximate)."], "structure": {"cell": {"a": 9.178, "b": 3.014, "c": 4.659}, "sites": [["V", "4c", 0.1357, 0.25, 0.0287], ["O", "4c", 0.2747, 0.25, 0.714], ["O", "4c", 0.4623, 0.25, 0.3032]], "relaxed_in": "r²SCAN+U (U = 1 eV on V)", "starting_structure": "a calculated one from the Alexandria database"}, "ground_state": {"method": "r²SCAN+U", "program": "dft", "energy_above_hull_meV_per_atom": 55, "magnetic_order": "ferromagnetic"}, "notes_on_the_results": {"notes": ["Of the 37.0 that the ions add to the mean permittivity, 17.0 comes from the vibration at 204 cm⁻¹ (kinetic energy 64% O and 36% V), 11.4 from that at 196 cm⁻¹ (56% O and 44% V) and 3.57 from that at 323 cm⁻¹ (61% O and 39% V). The polar vibrations' mean frequency, weighted by what each adds and taken over inverse squares, is 219 cm⁻¹.", "The lowest optical vibration's kinetic energy is 53% V and 47% O, and the highest one's 76% O and 24% V.", "Where the gap without exact exchange is narrow or closed, as it is here, HSE06's electronic permittivity can be far off.", "The structure's symmetry forbids piezoelectricity.", "For comparison, the crystal was relaxed again and calculated wholly in PBEsol, with a U of 2.4 eV on V. Its volume there is 0.2% smaller. Its gap on the k-mesh is then 0.84 eV. That gives a mean electronic permittivity of 7.64 and a static one of 42.9, with the lowest vibration at 55 cm⁻¹. That relaxation, and any run in PBEsol with phonons or Berry phases, count in this record's times, but not in its values.", "The remaining notes are on the crystal's structure and ground state.", "The crystal lies 55 meV per atom above another structure of this formula, one from our own calculations in space group P2_1/c.", "Another structure of this formula, a measured one (COD 3000344) in space group P2_1/c, lies 46 meV per atom below the crystal."]}, "run_times": {"this_property": ["r²SCAN+U finite-difference Γ-point phonons with their ground state (12 atoms, 180 k-points, spin-polarised): 3.7 min on 16 vCPUs (Intel Xeon).", "r²SCAN+U single point with Berry-phase polarisation, 13 runs (12 atoms, 384 k-points, spin-polarised): 11 to 60 s each on 16 vCPUs, summing to 6.5 min.", "HSE06 single point (12 atoms, 64 k-points, spin-polarised): 1.8 min on 16 vCPUs (Intel Xeon).", "HSE06 DFPT permittivity and Born charges with their ground state (12 atoms, 64 k-points, further k-points of its own for the field's response, spin-polarised): 3.0 min on 32 vCPUs (AMD EPYC).", "PBEsol+U single point, 6 runs (12 atoms, spin-polarised): from 5 s (36 k-points, light settings) to 21 s (288 k-points) on 4 vCPUs (AMD EPYC), summing to 65 s.", "PBEsol+U search for the lowest filling of the orbitals, 2 runs (12 atoms, 30 k-points, spin-polarised, light settings): 3 to 22 s each on 4 vCPUs (AMD EPYC).", "PBEsol+U relaxation (12 atoms, 168 k-points, spin-polarised, 7 steps): 14 s on 16 vCPUs (AMD EPYC).", "PBEsol+U single point with band energies (12 atoms, 288 k-points, bands at 180 k-points, spin-polarised): 11 s on 16 vCPUs (AMD EPYC).", "PBEsol+U single point with band energies, 2 runs (12 atoms, 288 k-points, spin-polarised): 18 s (bands at 15 k-points) and 23 s (bands at 44 k-points) on 4 vCPUs (AMD EPYC).", "PBEsol+U DFPT Γ-point phonons, permittivity and Born charges with their ground state (12 atoms, 180 k-points, further k-points of its own for the field's response, spin-polarised): 80 s on 16 vCPUs (Intel Xeon).", "Together these used 5.4 vCPU-hours."]}}